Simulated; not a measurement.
{"material": "amorphous Si₀.₇Ca₀.₃O₁.₇ on 4H-SiC", "family": "amorphous insulators on GaN and silicon carbide", "design": {"channel": "4H-SiC", "host": "Si", "guest": "Ca", "share": 0.3, "nitrogen": 0}, "what": "one cell of amorphous Si₀.₇Ca₀.₃O₁.₇", "formula": "Ca13O73Si30", "method": "Quenched from the melt with the learned potential PET-MAD, which also gave the vibrations, and relaxed with its cell in r²SCAN (our DFT code). The gap with vibrations is from one snapshot, so its difference from the gap at rest is noisy. A gap is at Γ. It passes over one filled level for every 20 anions, and up to as many empty ones that are spread over fewer than ten atoms. The optical permittivity is from r²SCAN in VASP.", "check_against_measurements": {"summary": "Barriers for holes were compared with 18 photoemission values from three groups, mostly of simple oxides on GaN. A change of insulator within one group's values was 0.63 eV off, against 1.03 eV for predicting no change, but among the metal oxides alone it was hardly better than predicting no change. Barriers for electrons failed the same check (1.6 eV off, no better than no change), and oxynitrides, the interface's own dipole and the other properties are unchecked.", "properties": {"barrier for holes": {"bar": "missed, with an error in a change of 0.63 eV, where 0.5 was allowed and predicting no change gives 1.03", "least_change_taken_as_resolved": "0.65 eV"}}, "failed": {"barrier for electrons": "an error in a change of 1.63 eV, against a bar of 0.50 and 1.60 for predicting no change"}}, "known_limit": "Against 12 measured cases on GaN and SiC, ten of this method's conduction edges were within about 0.8 eV, as often high as low. MgO's was about 3 eV too low, and that of an oxide of Al and Ti 1.5 eV too high. So a change in the barrier for electrons between insulators was no better than predicting none.", "caveats": ["By our own rule, a cell is partly crystallised if its cations' strongest Bragg peak is over half a perfect crystal's. Glassy ones have 0.15 to 0.4 of it, and some lie between.", "The hybrid's gaps of these glasses can miss those of real films by about 2 eV either way. Silica's is 9.9 eV against a measured 8.9 (Afanas'ev and Stesmans, 2000), and MgO's barriers on GaN are 2.3 eV for holes and 0.1 for electrons, against a measured 1.2 and 2.8 (Supardan and colleagues, 2019)."], "quench_ps": 13.8, "partly_crystallised": false, "density_g_cm3": 2.352, "optical_permittivity_zz": 2.317, "gap_ev": {"r2scan": 4.855, "hse06": 5.899, "dielectric_dependent_pbe0": 8.436, "dielectric_dependent_pbe0_with_vibrations": 8.218}, "cations": {"Ca": {"anions_around": 5.308, "median_bond_angstrom": 2.347}, "Si": {"anions_around": 3.967, "median_bond_angstrom": 1.628}}, "largest_force_left_ev_angstrom": 0.255, "structure_from_learned_potential": {"lattice_angstrom": [[12.367, 0.0, 0.0], [0.0, 12.367, 0.0], [0.0, 0.0, 12.367]], "sites_fractional": [["Ca", 0.1954, 0.3778, 0.3826], ["O", 0.1683, 0.005, 0.5187], ["O", 0.0175, 0.7341, 0.3877], ["O", 0.5593, 0.4168, 0.3918], ["O", 0.4764, 0.3891, 0.9151], ["O", 0.1484, 0.7487, 0.8272], ["Ca", 0.0205, 0.8907, 0.4737], ["Ca", 0.7041, 0.5148, 0.422], ["O", 0.2396, 0.4794, 0.5231], ["Si", 0.8711, 0.0776, 0.2773], ["O", 0.3263, 0.8242, 0.2391], ["O", 0.4152, 0.5572, 0.1155], ["Si", 0.2253, 0.2887, 0.7646], ["Si", 0.1388, 0.7384, 0.6915], ["O", 0.7988, 0.1231, 0.9177], ["O", 0.2456, 0.7009, 0.0048], ["O", 0.5026, 0.8133, 0.3731], ["Si", 0.0303, 0.1579, 0.1177], ["O", 0.4618, 0.182, 0.5507], ["O", 0.6796, 0.6856, 0.3293], ["Si", 0.2481, 0.9275, 0.2029], ["Ca", 0.2704, 0.0729, 0.9641], ["O", 0.8927, 0.4559, 0.1229], ["O", 0.3497, 0.574, 0.6729], ["Ca", 0.4875, 0.949, 0.8469], ["Si", 0.2587, 0.7787, 0.9025], ["O", 0.82, 0.3339, 0.9554], ["O", 0.9173, 0.9985, 0.3644], ["O", 0.8068, 0.4544, 0.5545], ["O", 0.6513, 0.2558, 0.2818], ["O", 0.0157, 0.3895, 0.2839], ["O", 0.0108, 0.4288, 0.9387], ["O", 0.2839, 0.2854, 0.8839], ["O", 0.6834, 0.9745, 0.0308], ["Si", 0.259, 0.9761, 0.432], ["Si", 0.556, 0.3428, 0.8217], ["O", 0.3094, 0.8551, 0.4489], ["O", 0.3315, 0.3618, 0.0736], ["O", 0.1376, 0.6011, 0.6855], ["Si", 0.5408, 0.3223, 0.3069], ["Ca", 0.0049, 0.9286, 0.0444], ["O", 0.8118, 0.5098, 0.7637], ["Si", 0.7349, 0.2324, 0.9623], ["O", 0.3123, 0.4553, 0.2692], ["O", 0.2861, 0.904, 0.9054], ["O", 0.0445, 0.799, 0.6351], ["Si", 0.4601, 0.0267, 0.1146], ["Ca", 0.4125, 0.5175, 0.4445], ["O", 0.8929, 0.315, 0.7086], ["O", 0.5117, 0.9061, 0.1353], ["Ca", 0.4719, 0.6193, 0.9587], ["Si", 0.6123, 0.8666, 0.0625], ["Si", 0.7575, 0.9926, 0.9201], ["Si", 0.4256, 0.1805, 0.6763], ["O", 0.5023, 0.3748, 0.1928], ["Si", 0.6265, 0.7919, 0.3999], ["O", 0.663, 0.6045, 0.8985], ["O", 0.4827, 0.7432, 0.6582], ["Si", 0.8391, 0.4211, 0.6703], ["Si", 0.3656, 0.7023, 0.7002], ["Ca", 0.1386, 0.5561, 0.8902], ["O", 0.352, 0.6604, 0.3588], ["Si", 0.3463, 0.3869, 0.9463], ["O", 0.9717, 0.263, 0.064], ["O", 0.4943, 0.2787, 0.7306], ["O", 0.5374, 0.1072, 0.183], ["O", 0.1574, 0.8917, 0.1213], ["O", 0.0555, 0.2615, 0.4386], ["O", 0.6128, 0.4455, 0.7603], ["O", 0.2737, 0.2399, 0.4582], ["O", 0.1956, 0.9718, 0.3151], ["O", 0.8807, 0.5591, 0.3181], ["O", 0.9399, 0.0669, 0.1576], ["O", 0.6909, 0.7852, 0.1315], ["O", 0.8715, 0.7517, 0.2296], ["O", 0.0941, 0.1002, 0.0214], ["Si", 0.9567, 0.6741, 0.2971], ["O", 0.0867, 0.2023, 0.2287], ["Si", 0.3863, 0.18, 0.4428], ["Si", 0.3913, 0.439, 0.1662], ["Si", 0.6573, 0.1573, 0.196], ["O", 0.4513, 0.0583, 0.9898], ["O", 0.4497, 0.2368, 0.3449], ["O", 0.3661, 0.7236, 0.8311], ["Si", 0.9265, 0.3794, 0.0216], ["O", 0.3319, 0.021, 0.1541], ["O", 0.3035, 0.5021, 0.9118], ["O", 0.563, 0.5924, 0.5214], ["O", 0.7087, 0.8722, 0.3333], ["O", 0.8589, 0.9104, 0.9294], ["O", 0.0357, 0.5982, 0.2128], ["O", 0.6496, 0.7836, 0.5288], ["O", 0.5711, 0.8023, 0.9572], ["O", 0.3008, 0.2308, 0.6756], ["Ca", 0.7265, 0.7785, 0.851], ["Si", 0.5889, 0.6888, 0.6001], ["O", 0.6813, 0.955, 0.8219], ["O", 0.6431, 0.2635, 0.877], ["Si", 0.9557, 0.4913, 0.2311], ["O", 0.6715, 0.6544, 0.6992], ["Si", 0.7445, 0.7752, 0.2488], ["O", 0.2634, 0.7672, 0.6518], ["Si", 0.687, 0.5503, 0.7856], ["Ca", 0.1444, 0.1748, 0.5669], ["Si", 0.2316, 0.5145, 0.6452], ["Ca", 0.2699, 0.6478, 0.1839], ["O", 0.2049, 0.4149, 0.7296], ["O", 0.364, 0.0529, 0.418], ["O", 0.7453, 0.0713, 0.2392], ["O", 0.1172, 0.2187, 0.7607], ["Ca", 0.9669, 0.2348, 0.8472], ["O", 0.4266, 0.071, 0.7398], ["O", 0.8887, 0.2085, 0.3048], ["Si", 0.374, 0.7859, 0.3592], ["Si", 0.007, 0.2587, 0.3217], ["O", 0.695, 0.2116, 0.082]]}, "structure_after_r2scan": {"lattice_angstrom": [[11.942, -0.148, 0.362], [-0.148, 11.436, 0.386], [0.362, 0.386, 13.112]], "sites_fractional": [["Ca", 0.2152, 0.4245, 0.3761], ["O", 0.1282, 0.9969, 0.5086], ["O", 0.9699, 0.7256, 0.4046], ["O", 0.54, 0.4128, 0.3903], ["O", 0.4837, 0.3366, 0.9084], ["O", 0.1198, 0.7402, 0.8243], ["Ca", 0.9697, 0.8883, 0.4887], ["Ca", 0.7014, 0.4959, 0.4183], ["O", 0.2022, 0.4504, 0.5511], ["Si", 0.8516, 0.0769, 0.2958], ["O", 0.3195, 0.794, 0.2642], ["O", 0.4059, 0.5551, 0.1036], ["Si", 0.2389, 0.287, 0.7666], ["Si", 0.1103, 0.7481, 0.6973], ["O", 0.832, 0.1327, 0.9261], ["O", 0.2264, 0.6919, 0.9848], ["O", 0.4787, 0.7753, 0.3931], ["Si", 0.0262, 0.1496, 0.1401], ["O", 0.4885, 0.1926, 0.5624], ["O", 0.6772, 0.6789, 0.3333], ["Si", 0.2506, 0.9126, 0.2259], ["Ca", 0.2706, 0.0779, 0.9772], ["O", 0.9372, 0.4842, 0.1017], ["O", 0.3201, 0.5847, 0.6671], ["Ca", 0.5443, 0.9642, 0.8473], ["Si", 0.23, 0.7861, 0.8885], ["O", 0.8366, 0.3568, 0.9612], ["O", 0.8595, 0.9811, 0.3856], ["O", 0.8236, 0.4024, 0.5105], ["O", 0.6178, 0.3009, 0.2291], ["O", 0.0141, 0.4007, 0.2824], ["O", 0.0466, 0.3867, 0.9428], ["O", 0.2759, 0.2673, 0.8857], ["O", 0.7001, 0.9573, 0.0175], ["Si", 0.2409, 0.9658, 0.446], ["Si", 0.5846, 0.3588, 0.8226], ["O", 0.2788, 0.829, 0.456], ["O", 0.3333, 0.3387, 0.0632], ["O", 0.1009, 0.6079, 0.6749], ["Si", 0.5106, 0.3223, 0.3077], ["Ca", 0.0076, 0.9068, 0.0773], ["O", 0.7884, 0.4896, 0.6918], ["Si", 0.7538, 0.2428, 0.9576], ["O", 0.2233, 0.4714, 0.2001], ["O", 0.2297, 0.9191, 0.9062], ["O", 0.0039, 0.8163, 0.6633], ["Si", 0.4647, 0.0101, 0.1054], ["Ca", 0.4126, 0.4702, 0.5149], ["O", 0.9257, 0.3097, 0.6821], ["O", 0.517, 0.8817, 0.1261], ["Ca", 0.4522, 0.6292, 0.9484], ["Si", 0.6192, 0.84, 0.0507], ["Si", 0.7954, 0.9898, 0.9232], ["Si", 0.4683, 0.2144, 0.683], ["O", 0.4036, 0.3678, 0.2468], ["Si", 0.6106, 0.7879, 0.3924], ["O", 0.8053, 0.638, 0.8382], ["O", 0.4708, 0.7532, 0.6435], ["Si", 0.8489, 0.396, 0.6246], ["Si", 0.3466, 0.7217, 0.6925], ["Ca", 0.1516, 0.5409, 0.8939], ["O", 0.322, 0.6059, 0.3992], ["Si", 0.3553, 0.3643, 0.9412], ["O", 0.949, 0.2568, 0.1012], ["O", 0.5563, 0.3215, 0.7097], ["O", 0.529, 0.1018, 0.1716], ["O", 0.1503, 0.8577, 0.1688], ["O", 0.0882, 0.2684, 0.4229], ["O", 0.6178, 0.4991, 0.8217], ["O", 0.3185, 0.2836, 0.4698], ["O", 0.2222, 0.9874, 0.3237], ["O", 0.862, 0.5602, 0.2904], ["O", 0.9358, 0.0474, 0.1921], ["O", 0.6902, 0.7544, 0.1269], ["O", 0.8654, 0.7825, 0.2295], ["O", 0.0942, 0.091, 0.0502], ["Si", 0.9373, 0.6881, 0.2988], ["O", 0.0948, 0.1994, 0.2321], ["Si", 0.4061, 0.1799, 0.468], ["Si", 0.3439, 0.4362, 0.152], ["Si", 0.6439, 0.1765, 0.1807], ["O", 0.4596, 0.0446, 0.9862], ["O", 0.4817, 0.1915, 0.3621], ["O", 0.3448, 0.7435, 0.816], ["Si", 0.9463, 0.3741, 0.0282], ["O", 0.3317, 0.998, 0.1468], ["O", 0.3281, 0.4922, 0.8991], ["O", 0.5709, 0.5762, 0.5436], ["O", 0.6663, 0.8803, 0.3012], ["O", 0.9058, 0.9149, 0.9359], ["O", 0.0378, 0.6324, 0.2207], ["O", 0.6462, 0.7935, 0.5097], ["O", 0.5711, 0.7861, 0.9527], ["O", 0.3477, 0.2862, 0.688], ["Ca", 0.8643, 0.8151, 0.7925], ["Si", 0.5882, 0.6954, 0.597], ["O", 0.7391, 0.9643, 0.8187], ["O", 0.6815, 0.2731, 0.8605], ["Si", 0.9646, 0.5064, 0.218], ["O", 0.6701, 0.6848, 0.6925], ["Si", 0.728, 0.7761, 0.2397], ["O", 0.2378, 0.7938, 0.6568], ["Si", 0.724, 0.5797, 0.766], ["Ca", 0.1564, 0.1894, 0.5592], ["Si", 0.1982, 0.5142, 0.6523], ["Ca", 0.2358, 0.6646, 0.1555], ["O", 0.1842, 0.4189, 0.7534], ["O", 0.3397, 0.053, 0.4827], ["O", 0.7331, 0.1056, 0.2445], ["O", 0.1439, 0.1945, 0.744], ["Ca", 0.9865, 0.2488, 0.829], ["O", 0.4682, 0.1025, 0.7573], ["O", 0.8974, 0.2049, 0.3293], ["Si", 0.347, 0.7427, 0.3809], ["Si", 0.0223, 0.2621, 0.3231], ["O", 0.688, 0.213, 0.0637]]}, "run_times": ["r²SCAN and HSE06 on the channel's crystal in our DFT code (8 atoms): 8 s on 16 vCPUs (Intel Xeon).", "melt, quench and vibrations of the glass with PET-MAD, 6 runs (116 atoms): 2,373 to 3,043 s each on 4 vCPUs (AMD EPYC).", "r²SCAN relaxation of the glass in our DFT code, 6 runs (116 atoms): 282 to 1,093 s each on 16 vCPUs (AMD EPYC, Intel Xeon).", "levels of the glass in our DFT code, once with HSE06 and twice with dielectric-dependent PBE0, 6 runs (116 atoms): 269 to 482 s each on 16 vCPUs (AMD EPYC, Intel Xeon).", "melt and quench of the insulator on the channel with PET-MAD, 10 runs (288 atoms): 1,210 to 2,579 s each on 16 vCPUs (AMD EPYC).", "r²SCAN relaxation of the stack in our DFT code, 10 runs (384 atoms): 180 to 363 s each on 16 vCPUs (AMD EPYC, Intel Xeon)."]}